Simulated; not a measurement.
{"formula": "Mn3SiO4F2", "space_group": "Pnma", "property": "orbital make-up of the electronic states", "method": {"name": "r²SCAN+U (U = 1.7 eV on Mn), with Löwdin's projections of the states", "program": "our DFT code", "known_error": "In our tests on eleven compounds of Cr to Ni, VASP's U, which acts on other orbitals than our DFT code's, gave the d states 1 to 9 points more of the valence edge, in one made the lowest empty state another band's, and moved the d states' centre up by up to 0.4 eV and the anion's p down by up to 0.6 in the five where those were compared, while another choice of orbitals often changes a share by 10 to 60% of itself."}, "notes": ["Our DFT code projects the states on free atoms' orbitals, made orthogonal by Löwdin's method, and our own script averages over energy, so counts and shares are approximate.", "A shell's centre is the mean energy of the middle 80% of its filled states, over all its element's atoms, and its marks are the means around their 10% and 90% points. Its count includes its share of the bonds, so a formally empty shell has one too.", "What a shell has below the lowest energy that is counted, as in the 2s bands of N, O and F, is left out, so its count can be short.", "Energies are from the valence-band top, and states are counted down to −12 eV. A shell may have gaps between its marks, so its centre is a mean and needn't be a level. Weight in a distant band can pull a mark far out, and the centre too.", "The U lowers the filled states of the shell that it acts on and raises the empty ones, so these figures depend on its size.", "The shares of the highest filled and the lowest empty state are means over any states that are degenerate with them. Those within 0.3 eV can differ, since a flatter band nearby can outweigh that state.", "The remaining notes are on the crystal's structure and ground state.", "In our tests on oxides of divalent Mn or Ni, the gap in r²SCAN with a U was mostly too narrow, by up to 1.8 eV.", "r²SCAN+U can choose the wrong magnetic order, or give one to a crystal that really has none."], "caution": "Some of these results are doubtful; see the notes after them.", "values": {"filled_shells": {"Mn 3d": {"electrons_per_atom": 5.2, "centre_eV": -2.29, "lower_mark_eV": -5.2, "upper_mark_eV": -0.5}, "Si 3p": {"electrons_per_atom": 0.9, "centre_eV": -5.61, "lower_mark_eV": -6.6, "upper_mark_eV": -2.9}, "O 2p": {"electrons_per_atom": 5.2, "centre_eV": -4.16, "lower_mark_eV": -6.6, "upper_mark_eV": -1.6}, "F 2p": {"electrons_per_atom": 5.7, "centre_eV": -5.05, "lower_mark_eV": -6.2, "upper_mark_eV": -3.0}}, "shares_within_0.3_eV_of_the_valence_band_top_percent": {"Mn 3d": 55, "O 2p": 37, "F 2p": 5, "the rest": 3}, "shares_within_0.3_eV_of_the_conduction_band_bottom_percent": {"O 2p": 2, "Mn 3d": 1, "Si 3p": 1, "F 2p": 1, "the rest": 95}, "shares_of_the_highest_filled_state_percent": {"Mn 3d": 53, "O 2p": 40, "F 2p": 4, "the rest": 2}, "shares_of_the_lowest_empty_state_percent": {"Mn 3d": 1, "Si 3p": 1, "the rest": 98}}, "structure": {"cell": {"a": 10.789, "b": 9.195, "c": 4.87}, "sites": [["Mn", "4c", 0.088, 0.25, 0.0062], ["Mn", "8d", 0.1375, 0.5695, 0.486], ["Si", "4c", 0.2787, 0.25, 0.4218], ["O", "4c", 0.2767, 0.25, 0.754], ["O", "4c", 0.4178, 0.25, 0.2849], ["O", "8d", 0.2091, 0.1096, 0.2794], ["F", "8d", 0.0323, 0.0831, 0.7326]], "relaxed_in": "r²SCAN+U (U = 1.7 eV on Mn)", "starting_structure": "a calculated one from the Materials Project"}, "ground_state": {"method": "r²SCAN+U", "program": "our DFT code", "energy_above_hull_meV_per_atom": 0, "magnetic_order": "antiferromagnetic"}, "notes_on_the_results": {"notes": ["The rest of the states lies in shells that aren't named, such as most elements' outer s, or in no orbital, as between the atoms. At the conduction-band bottom it is so large that the named shells are a poor description. Most metals' empty p shells aren't projected on, so their neighbours' counts and shares take in part of that weight."]}, "run_times": {"this_property": ["Our DFT code, r²SCAN+U single point with density of states (40 atoms, 45 k-points, 432-point k-mesh for the density of states, spin-polarised): 3.7 min on 16 vCPUs (AMD EPYC)."]}}